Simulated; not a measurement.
{"material": "amorphous La₆₀Ta₄₀ oxide", "nominal_atomic_percent": {"La": 20.69, "O": 65.52, "Ta": 13.79}, "how_its_cells_were_made": "The learned potential PET-MAD-S 1.6 cooled 6 melts of about 99 atoms (starting temperature 4200 to 4400 K) at 91 to 97 K/ps, with its pressure corrected to DFT's, to 45% of their starting temperature, and then to 300 K in a few ps. VASP, in r²SCAN+rVV10 without spin, then relaxed each glass's atoms and volume at 0 K. Springs kept the hot anions from pairing. So fast a quench leaves more disorder than a real glass has, and the composition may really crystallise or unmix.", "cell": "Number 4 of 6. One cell's values scatter about the glass's.", "atoms_in_the_cell": {"La": 21, "O": 64, "Ta": 13}, "structure": {"method": "A learned potential's quench, last relaxed in r²SCAN+rVV10 by our DFT code.", "cubic_cell_side_angstrom": 11.523, "positions_angstrom": {"La": [[10.86, 8.08, 3.21], [11.04, 1.25, 3.12], [6.7, 2.67, 3.45], [3.14, 1.32, 4.72], [7.99, 10.62, 3.2], [5.35, 7.76, 0.9], [3.15, 5.29, 10.25], [0.67, 1.63, 10.37], [5.55, 4.82, 6.49], [3.44, 5.09, 3.42], [2.96, 9.94, 10.61], [1.99, 7.86, 6.49], [7.36, 6.52, 3.61], [8.57, 7.43, 7.19], [10.44, 2.18, 6.65], [10.9, 5.11, 9.14], [7.86, 10.98, 9.3], [5.3, 10.18, 6.5], [8.96, 2.61, 0.65], [8.97, 7.43, 11.43], [4.71, 1.95, 9.34]], "O": [[10.7, 0.89, 0.61], [4.22, 2.71, 2.78], [4.26, 9.44, 8.57], [9.14, 4.17, 7.81], [10.54, 10.47, 2.5], [1.58, 5.98, 8.0], [8.54, 1.35, 7.84], [3.83, 10.78, 3.56], [7.85, 4.37, 10.43], [5.22, 4.16, 10.08], [3.1, 2.7, 11.06], [5.38, 10.18, 0.02], [1.09, 0.63, 5.81], [4.93, 6.43, 8.18], [5.65, 4.78, 4.1], [8.73, 1.36, 2.62], [9.98, 2.74, 9.88], [6.76, 8.85, 7.91], [0.79, 10.67, 11.03], [3.42, 9.24, 1.55], [8.78, 9.11, 5.1], [11.42, 8.83, 5.66], [10.84, 3.31, 4.6], [3.48, 3.67, 7.95], [9.6, 7.0, 9.13], [9.43, 9.95, 7.73], [6.54, 3.06, 7.94], [9.71, 6.2, 4.46], [10.84, 3.51, 1.88], [3.85, 8.75, 5.41], [2.35, 3.48, 5.19], [5.94, 9.41, 2.66], [1.72, 6.36, 0.37], [3.99, 7.67, 10.47], [8.63, 8.13, 2.36], [2.05, 3.96, 1.71], [6.72, 7.78, 10.39], [0.55, 3.63, 7.47], [10.4, 5.56, 0.03], [4.58, 5.39, 0.79], [1.82, 8.08, 3.81], [1.77, 1.36, 2.48], [7.14, 6.1, 0.99], [11.04, 8.5, 0.81], [6.08, 0.37, 7.99], [6.97, 11.51, 5.36], [0.15, 0.82, 8.29], [6.18, 0.53, 2.35], [2.64, 0.55, 9.26], [0.1, 5.81, 2.68], [5.38, 2.26, 5.62], [3.12, 5.81, 5.81], [1.54, 9.75, 7.85], [8.1, 2.6, 5.49], [3.63, 0.49, 0.8], [9.14, 10.1, 11.16], [7.03, 6.43, 5.93], [8.47, 4.39, 2.88], [0.93, 4.09, 10.69], [6.54, 3.13, 1.08], [9.97, 0.19, 5.13], [7.43, 1.61, 10.25], [4.49, 7.21, 3.14], [3.52, 0.23, 6.75]], "Ta": [[10.07, 10.08, 6.01], [8.2, 3.04, 9.06], [10.24, 4.63, 3.47], [6.23, 4.63, 0.11], [3.49, 8.78, 3.5], [2.17, 4.4, 6.86], [6.94, 1.54, 6.5], [0.54, 5.06, 0.84], [1.76, 0.02, 7.55], [3.01, 2.29, 1.42], [4.9, 10.87, 1.75], [5.37, 7.97, 9.07], [10.76, 10.35, 0.55]]}}, "density": {"method": "The volume that VASP's r²SCAN+rVV10 gave after the learned potential's quench.", "known_error": "It was 4% from the measured density (root mean square) in 45 oxide glasses and dense films.", "g_per_cm3": 6.83}, "thermal_conductivity": {"method": "Calculated by the harmonic theory of Allen and Feldman, in r²SCAN+rVV10 without spin, by our plane-wave PAW DFT code. That relaxed the cell's atoms again at its volume, to 0.003 eV/Å, and found its force constants by perturbation theory, at 500 eV and Γ. They were interpolated to 4×4×4 wavevectors, with the long-ranged forces of the Born charges. A mode's diffusivity sums its couplings to the others by the heat flux, and we gave that sum's delta function a Gaussian's standard deviation of 0.94 meV, which is four spacings of the lower half of the modes. The modes have Bose–Einstein statistics, and the structure is frozen at every temperature. Anharmonicity, the long free paths of sound waves, any electrons' heat and a film's interfaces are left out.", "known_error": "It usually reads low, and it failed its check on films. For about 55 bulk oxide glasses at room temperature, it gave a median 0.8 of the measured value, and 0.65 to 1.1 for eight in ten. About a quarter of those were measured as diffusivities, which we multiplied by our own heat capacities. For 19 oxide and nitride films the median was 0.8 too, but that range was 0.5 to 1.6, and it predicted the changes between one laboratory's films no better than assuming none. In–Zn and In–Ga–Zn oxides read 0.45 to 0.75, and no oxide of Hf or Zr could be checked. Other temperatures are nearly unchecked, and the cold values can be much lower still, as Si₃N₄'s was at 100 K.", "cautions": ["Some of these results are doubtful; see the notes after them."], "at_300_k_w_per_m_k": 0.658, "along_x_y_and_z_at_300_k_w_per_m_k": [0.662, 0.662, 0.65], "by_temperature_w_per_m_k": {"100 K": 0.386, "150 K": 0.494, "200 K": 0.569, "250 K": 0.621, "300 K": 0.658, "400 K": 0.703, "500 K": 0.728, "600 K": 0.743}, "notes_on_the_results": {"cautions": ["In this cell, some interpolated modes away from Γ are imaginary, and are left out."]}}, "dielectric_response": {"method": "Perturbation theory in r²SCAN+rVV10 by our DFT code, on a shifted 2×2×2 mesh, with the ions' part from the harmonic modes at Γ. One soft mode can dominate that part in a cell.", "known_error": "These weren't themselves checked against measurements. In 356 oxide cells both constants were a median 2% above those of a method in VASP, whose static constant erred by about 25% against measured oxides. That one was 1.6 to 1.8 times too high for five of nine films with much La or Zr, and only 0.4 to 0.6 of the four highest measured constants, those of Nb₂O₅, SrTa₂O₆, LaLuO₃ and a bismuth borate.", "electronic_dielectric_constant": 4.03, "static_dielectric_constant": 35.8, "mean_born_charges_e": {"La": 4.22, "O": -2.42, "Ta": 5.09}}, "run_times": ["r²SCAN+rVV10 relaxation, perturbation theory with a field and Allen–Feldman sums in our DFT code (98 atoms): 709 s on 16 vCPUs (AMD EPYC)."]}